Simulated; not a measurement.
{"formula": "MnTe", "space_group": "P6_3/mmc", "property": "refractive index and optical absorption", "method": {"name": "r²SCAN+rVV10 by independent particles, moved to HSE06's gap, without excitons, local fields, phonons or spin–orbit coupling", "program": "dft", "known_error": "We have no test on magnets, and in our tests on 54 other crystals with direct gaps over 1.2 eV, it missed the refractive index measured below the gap by 3% on average."}, "notes": ["In a magnet one shift for all transitions is crude, and those within an ion's own shell, which colour many such crystals, are missing. If p, d or f levels of Te form a band edge, spin–orbit coupling mixes them, which can shrink the spread between polarisations.", "The onsets share the error of HSE06's gap. In our tests on eight chalcogenides of divalent manganese, HSE06 missed the measured gap by 0.3 eV on average, and was about 1 eV too narrow in the one oxide.", "The remaining notes are on the crystal's structure and ground state.", "A real form can lie above another if it is made at high pressure or temperature. DFT can also misrank two forms, as r²SCAN puts rutile above anatase, and hcp Co above bcc.", "Without a U, the gap in r²SCAN+rVV10 of a compound with moments on an open d shell can be several times too narrow.", "With spin–orbit coupling a gap in r²SCAN+rVV10 is usually too narrow, so it needn't be nearer the real one than the gap without.", "r²SCAN+rVV10 can choose the wrong magnetic order, or give one to a crystal that really has none."], "caution": "Some of these results are doubtful; see the notes after them.", "values": {"refractive_index_at_long_wavelengths": 3.32, "electronic_permittivity": 11.0, "refractive_index_at_589_nm": 4.16, "refractive_index_at_589_nm_by_polarisation": {"across c": 4.17, "along c": 4.12}, "birefringence_at_long_wavelengths": 0.037, "birefringence_at_589_nm": 0.052, "abbe_number": null, "onset_of_direct_absorption_at_1_per_μm_eV": 2.17, "onset_above_band_gap_eV": 0.85, "onset_of_direct_absorption_at_10_per_μm_eV": 2.31, "direct_absorption_at_589_nm_per_μm": 0, "efficiency_of_an_ideal_solar_cell_0.5_μm_thick_by_direct_absorption_percent": 10.2}, "measured": ["Measured: electronic permittivity 11.5 (hexagonal, single crystal, 300 K, unpolarised light, Kramers-Kronig of IR reflectance).", "Measured: refractive index 3.26 (at 589 nm).", "Measured: refractive index 3.24 (in the basal plane, measured between 8 and 14 um, light propagating along c)."], "structure": {"cell": {"a": 4.109, "c": 6.577}, "sites": [["Mn", "2a", 0, 0, 0], ["Te", "2c", "1/3", "2/3", 0.25]], "relaxed_in": "r²SCAN+rVV10", "starting_structure": "a measured one from the Crystallography Open Database"}, "ground_state": {"method": "r²SCAN+rVV10", "program": "dft", "energy_above_hull_meV_per_atom": 12, "magnetic_order": "antiferromagnetic"}, "notes_on_the_results": {"notes": ["Every transition is moved up by 0.86 eV, which makes the least direct gap 2.15 eV, as in HSE06. The band gap in HSE06 is 1.32 eV, and without phonons nothing is absorbed between the two.", "The transition across r²SCAN+rVV10's least direct gap, at A, is allowed: its Kane energy 2|p|²/m is 3.4 eV, as a mean over polarisations (5.1 across c and 0.00 along c). That is summed over the 2 transitions within about 0.03 eV of the lowest. Another strong transition lies only 0.10 eV higher, and isn't counted.", "Some polarisation reaches 1 per μm at 2.16 eV, and at 2.27 eV all of them do, a spread of 0.11 eV. By axis, it is first reached at 2.16 eV across c and 2.27 eV along c.", "Up to 9 eV, the mean ε₂, smoothed, has peaks of 14 at 2.8 eV and 16 at 3.8 eV.", "The mean index rises by 0.6483 from 656 to 486 nm, for an Abbe number of 4.9, which doesn't count, since the crystal absorbs at or near those wavelengths.", "Sunlight (AM1.5G) offers 35.4 mA/cm² above the band gap of 1.32 eV, of which a film 500 nm thick on a mirror, with no reflection at its front, absorbs 11.2. With only the radiative loss of a perfect absorber with that gap, a film's efficiency would be 10.2%. That counts only direct absorption. With so indirect a gap a real film also absorbs with a phonon's help, as silicon does, and could be far more efficient.", "Spin–orbit coupling, which is left out, narrows the band gap by an estimated 0.26 eV, and may move the onsets by as much. The absorption at 589 nm could then be much stronger.", "The remaining notes are on the crystal's structure and ground state.", "The crystal lies 12 meV per atom above another structure of this formula, one from our own calculations in space group P4/nmm."]}, "run_times": {"this_property": ["HSE06 single point with band energies (4 atoms, 100 k-points, bands at 5 k-points, spin-polarised): 28 s on 16 vCPUs (AMD EPYC).", "r²SCAN+rVV10 single point with independent-particle optics, 2 runs (4 atoms, 486 k-points, spin-polarised): 30 s (1 k-point for the optics, 17 empty bands) and 7.6 min (29 empty bands) on 4 vCPUs (Intel Xeon).", "Together these used 40 vCPU-minutes."]}}